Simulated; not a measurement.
{"material": "amorphous SiO₂/largely crystalline HfO₂ with an oxide layer of Cs, at 3.6×10¹⁴ cations/cm²", "family": "thinner and thicker dipole layers between amorphous silica and largely crystalline hafnia", "design": {"dopant": "Cs", "codopant": null, "share": 50, "cations": 4}, "added_cations_1e14_per_cm2": {"Cs": 3.63}, "method": "Learned potentials made this structure. NEP89 quenched the two films, and PET-MAD relaxed them, and then, with every mass set to 25 u, melted the middle of the stack at 5000 K, held it at 3200 K for 4.5 ps, cooled it to 1400 K in 9 ps and then to 100 K, and relaxed it. r²SCAN at 500 eV (PAW, Γ point, dipole correction) then relaxed it for up to 12 steps, towards 0.12 eV/Å. Atoms tagged 0 stayed where the potentials put them, and those tagged 2 moved as one body. The undoped stacks' and crystalline oxides' values were calculated beforehand in the DFT code, with the same PAW files. A threshold shift is the vacuum step of a blank, which is the same stack with a layer of HfO₂, less this stack's. The blank's layer has as many cations as this one. What HSE06 adds to the blank is taken from a blank with eight. No cell was tested for whether bonds still join the silica to the hafnia.", "check_against_measurements": "At this dose the method failed its check. With La, Al and Y, mean shifts from the blank were 0.165 V off, where predicting no shift gives 0.166, though the three came out in the measured order. From the stack with no layer, which wasn't the check's zero, they were 0.05 V off. The measured values were interpolated or scaled from other doses, and the other elements and quantities are unchecked at this one. No measured shift was compared for Cs.", "limits": "There is no silicon channel, gate metal or fixed charge, and the layer was put at the interface by hand. The potentials have no explicit long-range electrostatics. PET-MAD's energies favour large dipoles more than r²SCAN's do, so it probably exaggerates differences between layers. The slab's free faces can set its gap. The melt's height is fixed by an assumed volume for each oxide, which the added thickness mostly repeats.", "note": "This is one small glass. Its step scatters from glass to glass by 0.6 to 1.2 V, depending on the layer, so only the mean of many is a prediction. A state's shares are as the DFT code divides it among the atoms, and another division would give other shares.", "zero_of_the_shifts": "The blank only adds HfO₂ to HfO₂, which should shift nothing, yet its vacuum step lies 0.21 ± 0.05 V from that of the stack with no layer, for an unknown cause. So the zero of these shifts is unsure by about that much, and those from the blank were mostly more negative than the measured ones.", "threshold_shift_of_all_cells_V": {"mean": -1.535, "standard_error": 0.116, "cells": 126, "mean_from_the_stack_with_no_layer": -1.317}, "r2SCAN": {"vacuum_step_hafnia_less_silica_eV": 1.936, "slab_gap_eV": 2.082, "highest_filled_state_shares": {"Si": 0.0, "O": 0.95, "Hf": 0.05, "Cs": 0.0}, "lowest_empty_state_shares": {"Si": 0.26, "O": 0.69, "Hf": 0.0, "Cs": 0.05}, "threshold_shift_V": -2.538, "largest_force_left_eV_per_angstrom": 0.385, "dopants": {"Cs": {"effective_coordination_number": 4.82, "oxygen_bond_angstrom": 3.028, "share_of_its_oxygens_on_Si": 0.39, "share_of_its_oxygens_on_Hf": 0.67}}, "Si_O_Si_bridges": 47, "oxygens_on_one_Si": 2, "O_O_bonds": 0}, "structure_from_the_learned_potentials": {"cell_angstrom": [10.5, 10.5, 28.0], "elements": "Si Si O O O O O Si O O Si O O O Si O O O Si O O Si Si O O O O Si O O O O Si O Si O Si O Si O O O O O Si O Si Si Si O O Si Si O O O O O O Si O O O O O Si O Si Si O Si O O O O Hf O Hf Hf Hf O O O O O O Hf Hf Hf O O O Hf Hf Hf O O O O O Hf O O O O Hf Hf O O Hf O Hf O O O Hf Hf O O O Hf Hf O O Hf O Hf Hf O Hf O Hf O O O O O O O O O O O O Cs Cs Cs O Cs O", "tags": "000111010100000011001001000110110001111011011111100000000101101100010110222122122112112112122112112122221111222212121212121111222122111111112222111111", "positions_angstrom": [[7.484, 8.54, 5.983], [7.099, 0.85, 5.971], [1.597, 6.34, 5.64], [5.516, 0.704, 11.726], [5.548, 4.495, 11.918], [8.215, 0.219, 11.393], [4.735, 9.194, 8.649], [1.923, 9.261, 11.438], [6.748, 2.186, 5.105], [10.092, 1.921, 11.022], [2.865, 2.581, 6.108], [6.34, 3.605, 7.215], [8.898, 7.745, 6.029], [1.711, 3.65, 5.671], [1.023, 4.974, 6.282], [5.766, 0.5, 6.871], [2.974, 5.282, 11.975], [9.491, 3.872, 13.896], [5.43, 6.338, 5.746], [4.28, 2.982, 5.467], [7.168, 2.632, 10.896], [6.027, 9.98, 8.121], [9.657, 0.68, 7.801], [10.055, 4.514, 9.669], [5.428, 6.012, 7.361], [2.886, 7.628, 7.597], [1.308, 4.886, 7.884], [4.021, 4.111, 11.532], [1.411, 6.393, 10.101], [9.919, 5.189, 6.09], [6.636, 0.342, 9.374], [9.438, 6.668, 14.101], [6.574, 5.019, 7.998], [10.076, 2.051, 8.596], [5.82, 3.424, 5.674], [1.651, 2.973, 9.938], [6.872, 1.028, 10.84], [3.671, 2.604, 12.176], [1.66, 6.246, 11.712], [6.456, 7.503, 5.316], [3.664, 1.291, 9.922], [8.145, 5.094, 11.944], [7.07, 8.876, 7.531], [1.918, 7.814, 12.217], [6.989, 4.273, 11.143], [6.721, 4.888, 9.619], [9.471, 5.266, 13.221], [3.935, 1.114, 11.516], [9.729, 0.345, 10.74], [3.097, 2.569, 7.707], [2.08, 8.963, 5.511], [1.762, 10.338, 6.341], [2.645, 7.499, 5.992], [8.332, 1.097, 6.991], [2.472, 10.2, 7.785], [7.482, 9.965, 5.171], [10.321, 6.966, 8.041], [2.488, 8.904, 9.977], [4.007, 6.961, 5.303], [0.496, 5.719, 8.982], [2.942, 10.418, 12.08], [2.395, 1.121, 5.587], [9.565, 10.266, 9.184], [3.999, 3.891, 9.905], [0.201, 0.15, 6.671], [9.241, 6.435, 6.919], [7.943, 5.784, 7.611], [0.054, 2.947, 9.818], [3.154, 8.936, 8.519], [0.384, 9.892, 11.424], [3.093, 2.689, 9.285], [5.884, 4.93, 5.018], [5.519, 4.095, 20.965], [5.522, 7.595, 20.958], [8.047, 0.601, 21.159], [10.46, 7.465, 18.853], [8.044, 7.6, 21.156], [4.263, 0.595, 22.542], [5.399, 0.622, 18.756], [9.512, 4.097, 22.554], [2.793, 7.592, 21.149], [0.943, 7.013, 17.115], [3.557, 7.59, 17.25], [0.272, 0.608, 20.961], [9.115, 4.439, 17.19], [1.424, 5.911, 19.337], [4.264, 4.093, 22.548], [5.31, 4.045, 18.799], [2.525, 9.472, 17.42], [5.553, 2.347, 22.922], [6.383, 4.51, 17.212], [0.268, 4.095, 20.971], [9.513, 7.598, 22.543], [7.808, 5.79, 17.75], [10.303, 4.015, 18.722], [3.113, 2.341, 22.977], [1.427, 9.219, 19.144], [9.398, 2.209, 18.678], [0.304, 9.35, 22.905], [9.402, 9.438, 18.718], [1.681, 9.346, 21.438], [0.27, 7.594, 20.961], [2.797, 0.598, 21.152], [3.114, 9.343, 22.963], [9.32, 5.849, 19.259], [0.01, 0.661, 18.909], [2.61, 5.746, 17.715], [6.559, 2.347, 19.3], [8.363, 5.853, 22.976], [9.516, 0.599, 22.546], [5.523, 0.605, 20.963], [1.677, 2.345, 21.451], [1.419, 9.061, 15.643], [5.552, 9.346, 22.91], [4.152, 9.424, 18.899], [6.929, 5.848, 21.448], [2.646, 2.355, 17.754], [8.044, 4.098, 21.168], [1.419, 2.314, 19.378], [3.114, 5.848, 22.974], [5.123, 7.641, 18.829], [6.931, 9.35, 21.446], [1.206, 0.763, 17.321], [8.946, 9.445, 15.73], [7.794, 9.209, 17.483], [6.686, 9.331, 19.327], [4.261, 7.592, 22.538], [1.676, 5.842, 21.45], [8.365, 9.348, 22.974], [10.235, 7.944, 15.605], [0.303, 5.85, 22.922], [6.929, 2.349, 21.453], [4.11, 2.27, 19.073], [1.324, 4.014, 17.391], [6.628, 5.854, 19.385], [4.118, 5.847, 19.076], [6.54, 0.21, 17.119], [6.492, 7.608, 17.295], [9.029, 7.407, 17.212], [3.714, 0.638, 17.068], [8.365, 2.348, 22.982], [5.552, 5.846, 22.914], [0.305, 2.345, 22.925], [2.793, 4.094, 21.165], [8.07, 7.677, 10.478], [5.114, 9.073, 14.906], [7.648, 2.506, 15.759], [0.334, 5.578, 12.277], [0.493, 1.428, 14.52], [3.764, 4.052, 17.288]]}, "structure_after_r2SCAN": {"cell_angstrom": [10.5, 10.5, 28.0], "elements": "Si Si O O O O O Si O O Si O O O Si O O O Si O O Si Si O O O O Si O O O O Si O Si O Si O Si O O O O O Si O Si Si Si O O Si Si O O O O O O Si O O O O O Si O Si Si O Si O O O O Hf O Hf Hf Hf O O O O O O Hf Hf Hf O O O Hf Hf Hf O O O O O Hf O O O O Hf Hf O O Hf O Hf O O O Hf Hf O O O Hf Hf O O Hf O Hf Hf O Hf O Hf O O O O O O O O O O O O Cs Cs Cs O Cs O", "tags": "000111010100000011001001000110110001111011011111100000000101101100010110222122122112112112122112112122221111222212121212121111222122111111112222111111", "positions_angstrom": [[7.484, 8.54, 5.983], [7.099, 0.85, 5.971], [1.597, 6.34, 5.64], [5.443, 0.543, 11.713], [5.468, 4.476, 11.909], [8.139, 0.165, 11.394], [4.735, 9.194, 8.649], [1.84, 9.205, 11.395], [6.748, 2.186, 5.105], [9.998, 1.848, 10.996], [2.865, 2.581, 6.108], [6.34, 3.605, 7.215], [8.898, 7.745, 6.029], [1.711, 3.65, 5.671], [1.023, 4.974, 6.282], [5.766, 0.5, 6.871], [2.869, 5.218, 12.038], [9.475, 3.486, 13.548], [5.43, 6.338, 5.746], [4.28, 2.982, 5.467], [6.944, 2.528, 10.815], [6.027, 9.98, 8.121], [9.657, 0.68, 7.801], [10.048, 4.465, 9.654], [5.428, 6.012, 7.361], [2.886, 7.628, 7.597], [1.308, 4.886, 7.884], [3.926, 4.059, 11.574], [1.385, 6.297, 10.126], [9.919, 5.189, 6.09], [6.613, 0.324, 9.353], [8.604, 6.158, 13.801], [6.574, 5.019, 7.998], [10.076, 2.051, 8.596], [5.82, 3.424, 5.674], [1.614, 2.885, 9.964], [6.781, 0.933, 10.839], [3.665, 2.53, 12.185], [1.532, 6.173, 11.749], [6.456, 7.503, 5.316], [3.651, 1.258, 9.917], [8.123, 4.817, 11.664], [7.07, 8.876, 7.531], [1.844, 7.763, 12.174], [6.83, 4.148, 11.04], [6.555, 4.82, 9.574], [9.24, 4.905, 12.975], [3.876, 1.041, 11.522], [9.65, 0.273, 10.71], [3.097, 2.569, 7.707], [2.08, 8.963, 5.511], [1.762, 10.338, 6.341], [2.645, 7.499, 5.992], [8.332, 1.097, 6.991], [2.472, 10.2, 7.785], [7.482, 9.965, 5.171], [10.321, 6.966, 8.041], [2.464, 8.853, 9.953], [4.007, 6.961, 5.303], [0.452, 5.697, 8.991], [2.86, 10.352, 12.038], [2.395, 1.121, 5.587], [9.504, 10.246, 9.145], [3.909, 3.878, 9.938], [0.201, 0.15, 6.671], [9.241, 6.435, 6.919], [7.943, 5.784, 7.611], [0.018, 2.904, 9.858], [3.154, 8.936, 8.519], [0.316, 9.826, 11.362], [3.057, 2.654, 9.301], [5.884, 4.93, 5.018], [3.583, 2.95, 20.709], [3.585, 6.451, 20.702], [6.111, -0.543, 20.903], [8.567, 6.373, 18.649], [6.108, 6.455, 20.9], [2.326, -0.55, 22.286], [3.53, -0.502, 18.511], [7.576, 2.953, 22.298], [0.856, 6.447, 20.893], [-0.71, 6.243, 17.006], [1.823, 6.435, 17.022], [-1.664, -0.537, 20.705], [7.371, 3.41, 16.834], [-0.518, 4.734, 19.035], [2.328, 2.948, 22.292], [3.497, 2.917, 18.531], [0.728, 8.322, 17.353], [3.616, 1.202, 22.666], [4.61, 3.365, 16.924], [-1.668, 2.951, 20.715], [7.577, 6.454, 22.287], [6.0, 4.701, 17.448], [8.476, 2.92, 18.44], [1.177, 1.196, 22.721], [-0.467, 8.11, 18.991], [7.549, 1.096, 18.24], [-1.632, 8.205, 22.649], [7.551, 8.344, 18.412], [-0.255, 8.201, 21.182], [-1.666, 6.449, 20.704], [0.86, -0.546, 20.896], [1.178, 8.198, 22.707], [7.41, 4.73, 18.977], [-1.864, -0.427, 18.677], [0.796, 4.627, 17.499], [4.692, 1.202, 18.983], [6.427, 4.709, 22.72], [7.58, -0.546, 22.29], [3.587, -0.539, 20.707], [-0.259, 1.201, 21.195], [-0.114, 8.186, 15.372], [3.616, 8.202, 22.654], [2.302, 8.255, 18.709], [4.993, 4.703, 21.191], [0.836, 1.237, 17.601], [6.108, 2.954, 20.912], [-0.516, 1.237, 19.123], [1.178, 4.703, 22.718], [3.316, 6.464, 18.574], [4.995, 8.205, 21.19], [-0.565, -0.413, 17.174], [7.146, 8.461, 15.387], [5.944, 8.082, 17.208], [4.833, 8.168, 19.02], [2.325, 6.448, 22.281], [-0.26, 4.698, 21.194], [6.429, 8.204, 22.718], [8.696, 7.183, 15.512], [-1.633, 4.705, 22.666], [4.992, 1.204, 21.197], [2.236, 1.173, 18.928], [-0.481, 2.888, 17.12], [4.738, 4.737, 19.076], [2.231, 4.693, 18.856], [4.693, -0.924, 16.838], [4.69, 6.466, 16.986], [7.265, 6.337, 16.89], [1.939, -0.466, 16.946], [6.429, 1.203, 22.725], [3.616, 4.702, 22.658], [-1.632, 1.2, 22.669], [0.857, 2.95, 20.909], [6.639, 7.937, 12.504], [3.044, 8.05, 14.925], [5.968, 1.328, 15.652], [0.185, 5.595, 12.344], [-0.891, 0.882, 14.564], [1.96, 2.911, 17.054]]}, "run_times": ["melt and quench of 2 cells with the learned potential PET-MAD, 64 runs (150 atoms): 2,106 to 4,467 s each on 4 vCPUs (AMD EPYC, Intel Xeon).", "r²SCAN relaxation, 127 runs (150 atoms): 109 to 1,030 s each on 16 vCPUs (AMD EPYC, Intel Xeon).", "HSE06 single point, 4 runs (150 atoms): 405 to 669 s each on 16 vCPUs (AMD EPYC, Intel Xeon)."]}